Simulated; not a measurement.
{"formula": "Hf2MnFe", "space_group": "P4/mmm", "property": "magnetic ground state among collinear orders", "method": {"name": "r²SCAN", "program": "dft", "known_error": "On metals of V to Ni other than oxides and halides in our tests, it told rightly whether a magnet has a net moment or is an antiferromagnet in 82 of 96, made strong magnets' net moments 14% too large on average, and gave moments to 13 of 22 that have no magnetic order. Its competing phases and elements may have used any of our builds. Put on one zero, their energies agreed within 0.13 meV per atom in nine of ten, but about one magnetic run in fifty ended in another state."}, "notes": ["The moments are spins alone, and a site's is that within a sphere whose radius is about 0.4 of its atom's shortest bond.", "The values with spin–orbit coupling rest on a further run, with no atom moved and the spins started along c. All the others leave it out.", "Moments that are too large can reverse the polarisation's sign, as they do in iron.", "r²SCAN puts the magnetic metals Cr, Fe and Co too low in energy beside many of their compounds, so one that has been made can seem unstable, most of all where that element is among its competing phases.", "In our tests r²SCAN made most magnetic metals' net moments too large, a few by over half. A weak moment can be several times too large, and even a large one may not be real."], "caution": "Some of these results are doubtful; see the notes after them.", "structure": {"cell": {"a": 4.567, "c": 3.241}, "sites": [["Hf", "2e", 0, 0.5, 0.5], ["Mn", "1a", 0, 0, 0], ["Fe", "1c", 0.5, 0.5, 0]], "relaxed_in": "r²SCAN", "starting_structure": "a calculated one from the Alexandria database"}, "values": {"magnetic_order": "ferromagnetic", "kind_of_order_is_decided_in_this_method": true, "net_moment_μB_per_formula_unit": 3.3, "magnetisation_T": 0.57, "site_moments_μB": {"Hf": -0.48, "Mn": 3.15, "Fe": 2.08}, "spin_polarisation_at_fermi_level_percent": -45, "with_spin_orbit": {"sizes_of_spin_moments_μB": {"Hf": 0.47, "Mn": 3.17, "Fe": 2.1}, "net_spin_moment_μB_per_formula_unit": 3.37}, "without_it_on_the_same_k_points": {"sizes_of_spin_moments_μB": {"Hf": 0.47, "Mn": 3.17, "Fe": 2.09}, "net_spin_moment_μB_per_formula_unit": 3.35}, "list_of_orders": [{"order": "parallel spins", "energy_meV_per_magnetic_atom": 0}, {"order": "spins opposed in half of the Fe–Mn pairs at 3.23 Å, none of the Mn–Mn pairs at 3.24 Å and none of the Fe–Fe pairs at 3.24 Å", "energy_meV_per_magnetic_atom": 24}, {"order": "spins opposed in none of the Fe–Mn pairs at 3.23 Å, all of the Mn–Mn pairs at 3.24 Å and all of the Fe–Fe pairs at 3.24 Å", "energy_meV_per_magnetic_atom": 51}, {"order": "Fe opposed to Mn (spins opposed in all of the Fe–Mn pairs at 3.23 Å, none of the Mn–Mn pairs at 3.24 Å and none of the Fe–Fe pairs at 3.24 Å) (1.0 μB on Fe)", "energy_meV_per_magnetic_atom": 133}]}, "ground_state": {"method": "r²SCAN", "program": "dft", "energy_above_hull_meV_per_atom": 126}, "notes_on_the_results": {"notes": ["By their coarse meshes of k-points, the list's energies can be several meV off.", "The polarisation is averaged over about 0.1 eV, and is negative since it favours the minority spin.", "Another structure of this formula, one built by analogy with a form of Hf₂TcFe, in space group Fm-3m, lies 11 meV per atom below the crystal.", "The opposed moments on Hf are too small to count in the order's name, and over 0.5 μB they would make it ferrimagnetic.", "This is the lowest state found from 23 collinear starts. The list's distances and energies, per Mn or Fe atom, are from rougher runs with fewer k-points, on one structure close to the final one. With the two compared states relaxed and with the full k-points, the best other state lies 9.0 meV per Mn or Fe atom higher. The list leaves out further states, from +69 up."]}}